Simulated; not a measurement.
{"formula": "PdTeSe3", "space_group": "P-1", "property": "effective masses", "method": {"name": "r²SCAN+rVV10 without spin–orbit coupling or phonons, as the bare bands' conductivity masses, averaged over each edge's carriers at 300 K", "program": "The DFT code and BoltzTraP2 26.3.1"}, "notes": ["A carrier's mass is the harmonic mean over directions.", "The distance to the next band is the least at one k-point, among the states within 0.1 eV of the edge.", "Coordinates of k are in the reciprocal axes of the conventional cell.", "The remaining notes are on the crystal's structure and ground state.", "Without spin–orbit coupling, a narrow gap in r²SCAN+rVV10 of a compound of Sb, Te, Hg or Tl can be too wide as well as too narrow."], "caution": "Some of these results are doubtful; see the notes after them.", "values": {"electron_mass_mₑ": 0.34, "electron_masses_by_direction_mₑ": {"at 15° from [101]": 0.24, "at 6° from b": 0.37, "at 22° from [10−1]": 0.57}, "electron_density_of_states_mass_mₑ": 0.34, "effective_density_of_conduction_states_at_300_K_per_cm3": 4.9e+18, "conduction_bottom_at": "zone-boundary point k = (0.5, 0, 0.5)", "distance_to_the_next_conduction_band_eV": 0.76, "hole_mass_mₑ": 0.54, "hole_masses_by_direction_mₑ": {"at 7° from the normal to the ac plane": 0.27, "at 14° from the normal to the ab plane": 0.87, "at 12° from a": 1.5}, "hole_density_of_states_mass_mₑ": 1.2, "effective_density_of_valence_states_at_300_K_per_cm3": 3.3e+19, "valence_top_at": "near k = (0.03, 0.49, 0.1)", "distance_to_the_next_valence_band_eV": 0.07}, "structure": {"cell": {"a": 5.864, "b": 6.692, "c": 6.877, "alpha": 90.09, "beta": 85.24, "gamma": 86.63}, "sites": [["Pd", "1a", 0, 0, 0], ["Pd", "1b", 0, 0, 0.5], ["Te", "2i", 0.2071, 0.4749, 0.2357], ["Se", "2i", 0.1191, 0.2409, 0.7334], ["Se", "2i", 0.1341, 0.7525, 0.7347], ["Se", "2i", 0.3771, 0.0056, 0.146]], "relaxed_in": "r²SCAN+rVV10", "starting_structure": "a calculated one from the Alexandria database"}, "ground_state": {"method": "r²SCAN+rVV10", "program": "dft", "energy_above_hull_meV_per_atom": 69, "magnetic_order": "none"}, "notes_on_the_results": {"notes": ["HSE06 puts the valence top at zone-boundary point k = (0.5, 0.5, 0), so the holes' masses may differ from these.", "The gap of these bands, 0.15 eV, is well under HSE06's with spin–orbit coupling, 0.58, so a light band's mass is probably too light."], "on_the_method": {"known_error": "These bands' gap is far from HSE06's, which our tests don't cover, and a light band's mass can then be off by a factor of two or more."}}, "run_times": {"this_property": ["r²SCAN+rVV10 single point with band energies, 6 runs (10 atoms, 90 k-points): from 7 s (bands at 1 k-point) to 20 s (bands at 287 k-points) on 16 vCPUs (AMD EPYC), summing to 96 s.", "BoltzTraP2, band interpolation and Boltzmann transport (10 atoms, 5 bands, 622 irreducible k-points): 12 s on 4 vCPUs (AMD EPYC).", "Together these used 26 vCPU-minutes."]}}